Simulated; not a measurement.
{"formula": "Ni5SiS2", "space_group": "I4/mmm", "property": "optical response and colour of a metal", "method": {"name": "r²SCAN+rVV10", "program": "dft", "known_error": "In our tests on 21 metals, its reflectance near 633 nm missed the measured one by 4 percentage points in the median, but by 19 to 28 in copper, TiN and AuAl₂, and in an earlier test by 38 in VN."}, "notes": ["The spectrum is that of independent particles, without local fields or spin–orbit coupling. The free electrons' damping isn't calculated, but taken as 0.1 eV. The transitions between bands are smeared by 0.1 eV, and their lifetimes, which would smooth peaks and dips, are left out.", "A reflectance is a flat surface's at normal incidence, and the colour is that of its mirror reflection in daylight. They and ε are means over polarisations. The film is free-standing and has that mean ε, and the sunlight is AM1.5G. The sphere is far smaller than the wavelength, and a value for a range is a mean over photon energy.", "These are the figures of the magnetic order that is given, and can change much with that order. The plasma energy and colour can be far off if the moments are false. Local fields would change ε most for light polarised perpendicular to its layers.", "The lowest plasmon is taken as the first energy at which ε₁ rises through zero with an ε₂ under 2, or under 5 if that zero is sharp. The strongest peak of energy loss can lie far higher. Over 8 eV ε₁ often grazes zero, so the plasmon can be many eV wide, and another zero could have counted. Its energy hasn't been tested against measurement."], "caution": "The crystal's structure or ground state is in some doubt; see the notes after the results.", "values": {"unscreened_plasma_energy_of_free_electrons_eV": 3.01, "least_unscreened_plasma_energy_over_polarisations_eV": 0.77, "polarisation_of_plasmon_and_onset": "across c", "lowest_plasmon_eV": 20.37, "interband_onset_eV": null, "reflectance_percent": {"450 nm": 58, "550 nm": 59, "633 nm": 61, "650 nm": 60}, "permittivity_at_633_nm": {"ε1": -2.0, "ε2": 25}, "interband_ε2": {"0.5 eV": 48, "0.75 eV": 23, "1 eV": 32, "1.25 eV": 30, "1.5 eV": 35, "2 eV": 24, "3 eV": 7.4, "5 eV": 6.1}, "plasmonic_quality_−ε1/ε2_at_633_nm": 0.08, "colour_CIELAB": {"L*": 82, "a*": 1, "b*": 2, "C*": 2}, "sunlight_absorbed_by_an_opaque_piece_percent": 42, "daylight_through_a_10_nm_film_percent": 23, "width_of_hyperbolic_range_eV": 0.0, "absorption_of_a_small_sphere_in_water_um2_per_um3": {"400 to 700 nm": 20, "700 to 1350 nm": 3.8}, "mean_interband_ε2_from_800_to_2500_nm": 31}, "structure": {"cell": {"a": 3.501, "c": 17.006}, "sites": [["Ni", "2a", 0, 0, 0], ["Ni", "8g", 0, 0.5, 0.1002], ["Si", "2b", 0, 0, 0.5], ["S", "4e", 0, 0, 0.1779]], "relaxed_in": "r²SCAN+rVV10", "starting_structure": "a guess, made by putting other elements into a known structure and scaling its cell"}, "ground_state": {"method": "r²SCAN+rVV10", "program": "dft", "energy_above_hull_meV_per_atom": 7, "magnetic_order": "antiferromagnetic", "kind_of_order_is_decided_in_this_method": false}, "notes_on_the_results": {"notes": ["The free electrons' plasma energy is 3.01 eV (3.6 across c and 0.8 along c). The plasmon is given for light polarised across c, where the crystal conducts best. That polarisation's ε₁ first rises through zero at 0.69 eV, but with an ε₂ of 33 that is too damped to count as a plasmon. The lowest zero that is sharp, or has little loss, is the plasmon at 20.37 eV.", "Up to 8 eV, the mean ε₂ of the transitions between bands has local peaks of 51 at 0.5 eV, 36 at 1.4 eV and 6.3 at 6.5 eV. For light polarised across c, the ε₂ of the transitions between bands is already over 1 at 0.3 eV, the lowest energy that is looked at, so no onset is given. A clear window, in which it stays under 1 just above the plasmon, is looked for only where the plasmon lies under 5 eV.", "At 633 nm, by axis, ε is −7.7 + 21i across c and 9.4 + 32i along c. Depending on the polarisation, it reflects 62% across c and 58% along c, a contrast of 5 points by the unrounded values.", "Between 0.5 and 5 eV, a small sphere of it in water absorbs with its most prominent peak at 3.54 eV, where its cross-section for each volume is 73 μm² per μm³ and ε is −2.7 + 3.9i for the polarisation that absorbs most. The sphere's plasmon needs ε₁ near −3.5 and a small ε₂.", "From 3.22 eV to 4.05 eV, ε₁ is negative for one polarisation and positive for another, and that is the widest of several such stretches. But to count as hyperbolic it has to be larger in size than ε₂ in both, and no such range is 0.05 eV wide. Within that stretch it comes nearest at 3.64 eV, where ε is −1.9 + 3.8i across c and 2.0 + 4.0i along c.", "The remaining notes are on the crystal's structure and ground state.", "The magnetic order is undecided, since the lowest states are too close to rank with confidence. DFT often gives a metal weak moments that the real one lacks, so this one's may not be real."]}, "run_times": {"this_property": ["r²SCAN+rVV10 single point with independent-particle optics (8 atoms, 800 k-points, 400-point k-mesh for the optics, 114 bands, k·p interpolation between the k-points, spin-polarised): 55 s on 16 vCPUs (AMD EPYC)."]}}